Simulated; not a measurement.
{"formula": "ZnSc2S4", "space_group": "Fd-3m", "property": "the band gap in the modified Becke–Johnson potential, a semilocal stand-in for a hybrid", "method": {"name": "the mBJ potential, starting from the crystal as relaxed in r²SCAN", "program": "VASP 6.6.1", "run_in": "mBJ", "in_general": "Tran and Blaha's potential (2009) is made for gaps. It is self-consistent on the ground state's structure and magnetic order, without spin–orbit coupling. In our tests against measured gaps, it erred by 0.2 eV without bias for 29 common s–p semiconductors, where r²SCAN was 0.55 too low. mBJ averaged 0.7 too low for wide-gap insulators, 0.4 for empty d shells and 1.3 for copper(I). Open d shells can be far off. VASP gives the potential and its levels, and our own scripts find the band edges.", "caveats": ["The authors of mBJ fitted its two parameters to the measured band gaps of 23 solids, and this crystal may have been among them."]}, "values": {"band_gap_in_mBJ_in_eV": 1.5, "excess_of_the_least_direct_gap_over_the_band_gap_in_mBJ_in_eV": 0}, "structure": {"origin_choice": 2, "cell": {"a": 10.491}, "sites": [["Zn", "8a", 0.125, 0.125, 0.125], ["Sc", "16d", 0.5, 0.5, 0.5], ["S", "32e", 0.2545, 0.2545, 0.2545]], "relaxed_in": "r²SCAN", "starting_structure": "a calculated one from the Materials Project"}, "notes_on_the_results": {"notes": ["Band gap in mBJ, by VASP, on the structure that r²SCAN gave: 1.50 eV, direct, at Γ.", "The potential's strength c, which follows from the cell's mean of |∇ρ|/ρ, is 1.26. Becke and Johnson's own potential has c = 1.", "Band gap in r²SCAN itself, by our DFT code in the ground state: 0.93 eV, direct, at Γ."]}, "run_times": {"this_calculation": ["VASP, mBJ ground state and band-edge search (14 atoms, 4×4×4 k-mesh): 7.0 min on 16 vCPUs (AMD EPYC)."]}}